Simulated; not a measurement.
{"formula": "MgIr4Sn6", "space_group": "I-42m", "property": "Mössbauer parameters", "of": {"nucleus": "119Sn"}, "method": {"name": "r²SCAN", "program": "dft", "known_error": "In our tests its isomer shifts missed 27 measured ones by 0.12 mm/s on average, and its splittings were typically a quarter off, and too large for tin(II)."}, "notes": ["The parameters are for atoms at rest. Velocities are for the γ ray of 23.87 keV. The splitting has the sign of eQVzz, for the excited level's tabulated quadrupole moment Q of −132 mb (Stone, IAEA, INDC(NDS)-0833, 2021). A site's number counts its element's sites in the structure's order.", "The isomer shift is against CaSnO₃ or SnO₂, from the density at the nucleus by a straight line that is fitted to the measured shifts of 27 sites. How well it ranks similar crystals hasn't been tested.", "Spin–orbit coupling is left out, which can move the gradients at and beside Ir and Sn. In our tests it moved some heavy elements' by next to nothing, and Bi's in Bi₂Se₃ by over half."], "structure": {"cell": {"a": 6.912, "c": 9.723}, "sites": [["Mg", "2a", 0, 0, 0], ["Ir", "8i", 0.1888, 0.1888, 0.4233], ["Sn", "4c", 0, 0.5, 0], ["Sn", "8i", 0.1597, 0.1597, 0.7055]], "relaxed_in": "r²SCAN", "starting_structure": "a calculated one from the Alexandria database"}, "values": {"sites": {"Sn1": {"isomer_shift_mm_per_s": 1.69, "quadrupole_splitting_mm_per_s": -2.54, "Vzz_1e21_V_per_m2": 28.7, "asymmetry": 0.66, "Vzz_axis": "along c"}, "Sn2": {"isomer_shift_mm_per_s": 1.77, "quadrupole_splitting_mm_per_s": 1.99, "Vzz_1e21_V_per_m2": -23.9, "asymmetry": 0.18, "Vzz_axis": "towards a neighbouring Ir"}}, "mean_isomer_shift_mm_per_s": 1.75}, "ground_state": {"method": "r²SCAN", "program": "dft", "energy_above_hull_meV_per_atom": 23, "magnetic_order": "none"}, "notes_on_the_results": {"notes": ["By Löwdin's projections, Sn1's valence shell holds 1.41 s and 2.69 p electrons, of which the p orbital along the axis of Vzz holds 0.68 electrons, and the two across it 1.01 each on average; Sn2's valence shell holds 1.46 s and 2.70 p electrons, of which the p orbital along the axis of Vzz holds 1.04 electrons, and the two across it 0.83 each on average. These counts move charge from anions to cations, so they compare only between sites with like neighbours, and to about 0.03 electron. In our tests such counts followed large changes of a gradient, but not always those of about 10%. In a few test crystals an s electron was worth about +3.6 mm/s of shift, and a p electron −0.4."]}, "run_times": {"this_property": ["r²SCAN single point with electric field gradients (11 atoms, 9×9×9 k-mesh): 15 s on 16 vCPUs (AMD EPYC).", "r²SCAN single point with electric field gradients (11 atoms, 7×7×7 k-mesh): 26 s on 4 vCPUs (AMD EPYC).", "r²SCAN single point (11 atoms, 7×7×7 k-mesh): 37 s on 4 vCPUs (AMD EPYC).", "Together these used 8.2 vCPU-minutes."]}}